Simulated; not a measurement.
{"formula": "BaYCuS3", "space_group": "Cmcm", "property": "spin–orbit splittings at the band edges", "method": {"name": "r²SCAN with spin–orbit coupling", "program": "dft", "known_error": "In our tests on 11 semiconductors with no atom heavier than tellurium, r²SCAN's split-off energies were typically 5% under the measured ones (in Carrier and Wei, arXiv:cond-mat/0403409), while its gaps are usually too narrow, and its spin splittings have had only one test against measurement (Sakano et al., arXiv:1205.3005)."}, "notes": ["The bands, and so the gap, were made self-consistent with spin–orbit coupling, with no atom moved.", "The crystal has an inversion, which with time reversal keeps every level twofold, so no band's spins are split.", "Coordinates of k are in the reciprocal axes of the conventional cell.", "The remaining notes are on the crystal's structure and ground state.", "r²SCAN puts Cu's and Ag's filled d levels too high, so such a compound's gap is typically 0.6 to 1.1 eV too narrow, and can close."], "values": {"r²SCAN_gap_without_the_coupling_eV": 1.41, "r²SCAN_gap_with_the_coupling_eV": 1.41, "valence_top_at": "Γ", "conduction_bottom_at": "zone-boundary point k = (0, 1, 0)", "valence_spin_splitting_meV": 0, "valence_spin_splitting_coefficient_α_eV_Å": 0, "conduction_spin_splitting_meV": 0, "conduction_spin_splitting_coefficient_α_eV_Å": 0}, "structure": {"cell": {"a": 4.012, "b": 13.524, "c": 10.242}, "sites": [["Ba", "4c", 0, 0.256, 0.25], ["Y", "4a", 0, 0, 0], ["Cu", "4c", 0, 0.5321, 0.25], ["S", "4c", 0, 0.9347, 0.25], ["S", "8f", 0, 0.3687, 0.5644]], "relaxed_in": "r²SCAN", "starting_structure": "a calculated one from the Materials Project"}, "ground_state": {"method": "r²SCAN", "program": "dft", "energy_above_hull_meV_per_atom": 0, "magnetic_order": "none"}, "notes_on_the_results": {"notes": ["Without the coupling, the valence edge at Γ has three levels within 141 meV. With it, the second pair of levels there lies 100 meV lower than the first, and the third 141 meV lower. The closest fit to one threefold level has a split-off energy of under 1 meV. That doesn't count as a value, since unrelated levels can fit so small an energy by chance.", "Without the coupling, the conduction edge isn't a threefold level that lies clear of the other bands, so it gets no split-off energy."]}, "run_times": {"this_property": ["r²SCAN+SOC single point with band energies (12 atoms, 48 k-points, with a search for the band edges): 3.4 min on 16 vCPUs (Intel Xeon)."]}}